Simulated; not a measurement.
{"formula": "C10H10Ag3N3O12S2", "space_group": "Pc", "property": "orbital make-up of the electronic states", "method": {"name": "r²SCAN+rVV10, with Löwdin's projections of the states", "program": "our DFT code", "known_error": "In our tests on 61 crystals, our DFT code and VASP agreed within 0.05 eV on a centre and 1 point on a share nine times in ten, but another choice of orbitals often changes a share by 10 to 60% of itself, and typically moves a centre by 0.1 eV, or by 0.3 for an early metal's d and 0.7 for a metal's p."}, "notes": ["Our DFT code projects the states on free atoms' orbitals, made orthogonal by Löwdin's method, and our own script averages over energy, so counts and shares are approximate.", "A shell's centre is the mean energy of the middle 80% of its filled states, over all its element's atoms, and its marks are the means around their 10% and 90% points. Its count includes its share of the bonds, so a formally empty shell has one too.", "Energies are from the valence-band top, and states are counted down to −12 eV. A shell may have gaps between its marks, so its centre is a mean and needn't be a level. Weight in a distant band can pull a mark far out, and the centre too.", "The shares of the highest filled and the lowest empty state are means over any states that are degenerate with them. Those within 0.3 eV can differ, since a flatter band nearby can outweigh that state.", "The rest of the states lies in shells that aren't named, such as most elements' outer s, or in no orbital, as between the atoms. Most metals' empty p shells aren't projected on, so their neighbours' counts and shares take in part of that weight.", "The remaining notes are on the crystal's structure and ground state.", "r²SCAN+rVV10 puts Cu's and Ag's filled d levels too high, so such a compound's gap is typically 0.6 to 1.1 eV too narrow, and can close."], "caution": "Some of these results are doubtful; see the notes after them.", "structure": {"cell": {"a": 11.554, "b": 5.245, "c": 16.638, "beta": 123.29}, "sites": [["Ag", "2a", 0, 0.0851, 0], ["Ag", "2a", 0.1508, 0.2443, 0.4206], ["Ag", "2a", 0.2688, 0.2246, 0.8468], ["C", "2a", 0.4507, -0.0096, 0.724], ["C", "2a", 0.4727, 0.2168, 0.1843], ["C", "2a", 0.5771, 0.216, 0.5231], ["C", "2a", 0.5917, 0.4296, 0.4766], ["C", "2a", 0.6006, 0.3474, 0.2376], ["C", "2a", 0.6781, 0.0508, 0.369], ["C", "2a", 0.6819, 0.1482, 0.6137], ["C", "2a", 0.7014, 0.2662, 0.3275], ["C", "2a", 0.8051, 0.2924, 0.663], ["C", "2a", 0.8176, 0.4999, 0.1186], ["O", "2a", 0.0179, 0.3709, 0.526], ["O", "2a", 0.0513, 0.3917, 0.8079], ["O", "2a", 0.1081, 0.3543, 0.1416], ["O", "2a", 0.1625, 0.2426, 0.6726], ["O", "2a", 0.2319, 0.1281, 0.0306], ["O", "2a", 0.2738, 0.2222, 0.328], ["O", "2a", 0.3107, 0.429, 0.5697], ["O", "2a", 0.4166, 0.2807, 0.0137], ["O", "2a", 0.5018, 0.4987, 0.8917], ["O", "2a", 0.7636, 0.0347, 0.9519], ["O", "2a", 0.8769, 0.2506, 0.8385], ["O", "2a", 0.9735, 0.0516, 0.2786], ["N", "2a", 0.0969, 0.4176, 0.6139], ["N", "2a", 0.5511, 0.0669, 0.8133], ["N", "2a", 0.7138, 0.4386, 0.0286], ["H", "2a", 0.2088, 0.2697, 0.2603], ["H", "2a", 0.3609, 0.3133, 0.3483], ["H", "2a", 0.3561, 0.101, 0.687], ["H", "2a", 0.4819, 0.1079, 0.4855], ["H", "2a", 0.5338, 0.2264, 0.842], ["H", "2a", 0.6188, 0.5121, 0.2065], ["H", "2a", 0.6703, -0.0161, 0.6483], ["H", "2a", 0.7272, 0.2812, -0.0041], ["H", "2a", 0.7999, 0.3636, 0.3693], ["H", "2a", 0.9075, 0.3765, 0.1527], ["S", "2a", 0.3475, 0.306, 0.0656], ["S", "2a", 0.937, 0.2147, 0.7816]], "relaxed_in": "r²SCAN+rVV10", "starting_structure": "a measured one from the Crystallography Open Database"}, "values": {"filled_shells": {"Ag 4d": {"electrons_per_atom": 9.9, "centre_eV": -1.42, "lower_mark_eV": -3.1, "upper_mark_eV": -0.4}, "C 2p": {"electrons_per_atom": 2.6, "centre_eV": -5.56, "lower_mark_eV": -9.6, "upper_mark_eV": -1.7}, "O 2p": {"electrons_per_atom": 4.7, "centre_eV": -4.14, "lower_mark_eV": -8.2, "upper_mark_eV": -1.3}, "N 2p": {"electrons_per_atom": 2.7, "centre_eV": -6.89, "lower_mark_eV": -10.0, "upper_mark_eV": -2.4}, "H 1s": {"electrons_per_atom": 0.5, "centre_eV": -6.93, "lower_mark_eV": -10.2, "upper_mark_eV": -4.2}, "S 3p": {"electrons_per_atom": 1.3, "centre_eV": -7.24, "lower_mark_eV": -9.1, "upper_mark_eV": -4.7}}, "shares_within_0.3_eV_of_the_valence_band_top_percent": {"Ag 4d": 56, "O 2p": 31, "C 2p": 8, "N 2p": 2, "the rest": 3}, "shares_within_0.3_eV_of_the_conduction_band_bottom_percent": {"C 2p": 53, "N 2p": 21, "O 2p": 18, "the rest": 8}, "shares_of_the_highest_filled_state_percent": {"Ag 4d": 54, "O 2p": 35, "C 2p": 7, "N 2p": 2, "the rest": 2}, "shares_of_the_lowest_empty_state_percent": {"C 2p": 71, "N 2p": 16, "O 2p": 6, "the rest": 7}}, "ground_state": {"method": "r²SCAN+rVV10", "program": "our DFT code", "energy_above_hull_meV_per_atom": 316, "magnetic_order": "none"}, "notes_on_the_results": {"notes": ["What a shell has below the lowest energy that is counted, as in the 2s bands of N, O and F, is left out, so its count can be short. That limit may run through a band here, so the marks and centres of H 1s may depend on it.", "The remaining notes are on the crystal's structure and ground state.", "Its volume ends 5% smaller than in the measured structure from which it began."]}, "run_times": {"this_property": ["Our DFT code, r²SCAN+rVV10 single point with density of states (80 atoms, 45 k-points, 220-point k-mesh for the density of states): 7.4 min on 16 vCPUs (AMD EPYC)."]}}